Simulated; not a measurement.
{"formula": "Mg3ZnO4", "space_group": "Cmmm", "property": "doping limits", "method": {"name": "r²SCAN supercells of the charged native defects, at one k-point, corrected for their size, and set against HSE06's band edges", "program": "VASP 6.6.1, with our DFT code for the band edges and the permittivity, and pydefect 0.10.1 for the correction", "known_error": "Where two crystals' limits differed by 0.75 eV or more, the one with the lower value had reached the higher measured carrier density in 26 of 26 p-type pairs, mostly against three oxides, and 36 of 47 n-type ones, and in wide gaps the limits can be too hopeful by 0.7 eV or more."}, "notes": ["The limits are from vacancies of Mg, Zn and O; interstitial Mg, Zn and O; the antisites O on Mg, O on Zn, Mg on O and Zn on O. Net charges are in brackets, with any spin. With its electrons paired, each is taken at its usual charges, or, if it has none, at growing charges of both signs, up to one that is too great for it, and beyond 4 only as far as its ions' full charges lead. Unpaired electrons are tried where one of those states has a level for them. A listed state needn't be the defect's stable one anywhere in the gap, and at a high charge may include carriers that the host traps beside it. The supercell has 96 atoms, and its images lie 10.3 Å apart. There, at one mean-value k-point, away from Γ, VASP relaxed 88 defect structures with PBEsol, and then, with r²SCAN, each defect's best at each charge that it held. A relaxation stops, often at its first step in the second functional, once it is predicted to gain under 4 meV more in the first or 8 meV in the second, and that gain is counted. One that runs out of steps may have up to 50 meV left. The size correction (after Kumagai and Oba) uses a static permittivity of 12.0 to 12.8 by axis.", "A limit is the Fermi level at which the first of these native defects costs nothing, and says nothing of whether a dopant dissolves or is shallow.", "The remaining notes are on the crystal's structure and ground state.", "The gap in r²SCAN is typically 20 to 30% too narrow, by our tests."], "caution": "Some of these results are doubtful; see the notes after them.", "values": {"host_band_gap_eV": 5.29, "p_type_limit_above_valence_band_eV": 0.47, "n_type_limit_below_conduction_band_eV": 1.12, "growth_for_these_limits": "the best for each doping", "are_only_lower_bounds": true}, "structure": {"cell": {"a": 5.965, "b": 8.44, "c": 2.987}, "sites": [["Mg", "2a", 0, 0, 0], ["Mg", "4f", 0.25, 0.25, 0.5], ["Zn", "2b", 0.5, 0, 0], ["O", "4h", 0.2452, 0, 0.5], ["O", "4i", 0, 0.2473, 0]], "relaxed_in": "r²SCAN", "starting_structure": "a calculated one from the Alexandria database"}, "ground_state": {"method": "r²SCAN", "program": "our DFT code", "energy_above_hull_meV_per_atom": 24, "magnetic_order": "none"}, "notes_on_the_results": {"notes": ["Aligned by the mean electrostatic potential, HSE06's valence-band top lies 0.94 eV below r²SCAN's, and its conduction-band bottom 0.16 eV above r²SCAN's, whose gap is 4.19 eV with the supercell's settings. The chemical potentials are bounded by the crystal's competing phases, calculated in our DFT code with r²SCAN at 0 K, and by O₂ at 1000 K and 1 bar, with free energies from CODATA and the NIST-JANAF tables. Any lower form of its own formula is ignored. These energies put the crystal 24 meV per atom above its competing phases of other formulas, which is within the functional's error, so it is taken as level with them, which narrows the chemical potentials' range or fixes them.", "p-type limit: 0.47 eV, counted from the valence-band top into the gap. With the Fermi level there, the O vacancy (2+) costs nothing. This is with chemical potentials, counted from the elements at 0 K, of −4.85 eV for Mg, −2.17 eV for Zn and −1.10 eV for O, in equilibrium with O₂ gas at 1000 K and 1 bar, solid MgO from the Materials Project and solid ZnO from the Materials Project.", "In that growth, with the Fermi level at the valence-band top, the formation energies, in the order in which the donors would pin it, are −0.94 eV for the O vacancy (2+), 2.28 eV for Zn on O (4+), 1.36 eV for interstitial Zn (2+), 3.48 eV for Mg on O (4+), 2.96 eV for Zn on O (3+, spin 1/2), 2.48 eV for interstitial Mg (2+), 4.99 eV for Mg on O (3+, spin 1/2), 1.76 eV for the O vacancy (+, spin 1/2), 4.54 eV for Zn on O (2+), 4.91 eV for O on Zn (2+), 7.34 eV for Mg on O (2+), 8.00 eV for O on Mg (2+), 5.93 eV for interstitial Zn (+, spin 1/2), 7.33 eV for interstitial Mg (+, spin 1/2), 8.60 eV for Zn on O (+, spin 1/2) and 11.76 eV for Mg on O (+, spin 1/2). For a lower form of Mg on O (4+), a lower form of Mg on O (3+, spin 1/2) and a lower form of Zn on O (4+) there is only a rough estimate from PBEsol, by which each would pin the Fermi level later. Around the O vacancy (2+), its 4 nearest Mg (at first 2.10 Å away) move about 0.2 Å outwards, and its 2 nearest Zn (at first 2.13 Å away) move about 0.15 Å outwards.", "n-type limit: 1.12 eV, counted from the conduction-band bottom into the gap. With the Fermi level there, the Zn vacancy (2−) costs nothing. This is with chemical potentials, counted from the elements at 0 K, of −2.67 eV for Mg, 0.00 eV for Zn and −3.27 eV for O, in equilibrium with elemental Zn, solid MgO from the Materials Project and solid ZnO from the Materials Project.", "In that growth, with the Fermi level at the conduction-band bottom, the formation energies, in the order in which the acceptors would pin it, are −2.23 eV for the Zn vacancy (2−), −2.19 eV for the Mg vacancy (2−), 2.88 eV for O on Mg (4−), 3.30 eV for O on Zn (4−), 3.13 eV for O on Mg (3−, spin 1/2), 3.27 eV for O on Zn (3−, spin 1/2), 3.42 eV for O on Mg (2−), 3.57 eV for O on Zn (2−), 3.92 eV for interstitial O (2−), 11.40 eV for Zn on O (4−), 9.66 eV for Zn on O (3−, spin 1/2), 8.93 eV for Zn on O (2−, spin 1), 4.98 eV for interstitial O (−, spin 1/2), 6.54 eV for O on Zn (−, spin 1/2), 6.59 eV for O on Mg (−, spin 1/2) and 8.63 eV for Zn on O (−, spin 1/2). Where a defect costs more at a greater charge, by these energies it never takes that charge with the Fermi level in the gap. Around the Zn vacancy (2−), its 6 nearest O (at first 2.13 Å away) move about 0.1 Å outwards.", "HSE06 often falls short in a gap this wide. DD-RSH-CAM, a hybrid whose exact exchange follows the crystal's screening in r²SCAN, puts the band edges 7.1 eV apart, by our DFT code and without spin–orbit coupling. In oxides that is often 0.5 eV or more too wide. With its edges in place of HSE06's, the same defects would give a p-type limit of 1.90 eV and an n-type limit of 1.54 eV. In our tests on four oxides and nitrides, published n-type limits lay within about 0.2 eV of DD-RSH-CAM's, and three p-type ones between the two hybrids'.", "O on Mg (4+), O on Mg (+), O on Mg (3+), O on Zn (4+), O on Zn (+), O on Zn (3+) and the Mg vacancy (−) are left out, since each doesn't hold that charge here, and takes electrons from the valence band or from distant atoms. Mg on O (2−) and Mg on O (−) are left out, since each doesn't hold that charge here, and gives electrons to the conduction band or to distant atoms. Whether a defect holds a charge was tested only in PBEsol or r²SCAN, so a state that is left out might be held with the Fermi level between r²SCAN's band edge and HSE06's. The p-type limit lies beyond r²SCAN's own band edge, so such a state could pin the Fermi level sooner. A hole or an electron in a wide orbital that is made of a band's own states is taken to move with that band's edge from r²SCAN to HSE06. The formation energies above include that change, which is 3.77 eV for O on Mg (2+).", "A self-trapped hole in the perfect crystal, which isn't counted here, costs nothing with the Fermi level 0.63 eV above the valence-band top, so by this method it pins the Fermi level there first.", "Another form of this crystal is 1 meV per atom lower, so this one may be unstable to a distortion that this supercell can't hold."]}, "run_times": {"this_property": ["Our DFT code, r²SCAN single point (8 atoms, 120 k-points): 3 s on 4 vCPUs (AMD EPYC).", "Our DFT code, HSE06 single point with band energies (8 atoms, 105 k-points, bands at 4 k-points): 17 s on 16 vCPUs (Intel Xeon).", "Our DFT code, r²SCAN single point with band energies (8 atoms, 250 k-points, bands at 4 k-points): 4 s on 4 vCPUs (AMD EPYC).", "Our DFT code, r²SCAN DFPT Γ-point phonons, permittivity and Born charges with their ground state (8 atoms, 120 k-points, further k-points of its own for the field's response): 10 s on 16 vCPUs (AMD EPYC).", "pydefect, finite-size charge corrections, 122 runs: 2 to 4 s each on 4 vCPUs, summing to 5.3 min.", "Our DFT code, r²SCAN DFPT permittivity and Born charges with their ground state (8 atoms, 120 k-points, further k-points of its own for the field's response): 13 s on 4 vCPUs (AMD EPYC).", "Our DFT code, RPA@r²SCAN dielectric matrix at one q-point with its ground state (8 atoms, 9 k-points, 675 empty bands, 150 eV screening cutoff): 15 s on 4 vCPUs (Intel Xeon).", "Our DFT code, DD-RSH-CAM single point (8 atoms, 105 k-points): 16 s on 16 vCPUs (Intel Xeon).", "Our DFT code, DD-RSH-CAM's screened stand-in single point with band energies (8 atoms, 105 k-points, bands at 4 k-points): 27 s on 16 vCPUs (Intel Xeon).", "Its runs, timed or not, include those on the perfect crystal, and any on an element, but not those behind its hull of competing phases."]}}